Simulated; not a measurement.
{"formula": "Mn2CuZn9", "space_group": "P-1", "property": "relaxed structure and formation energy", "method": {"name": "r²SCAN", "program": "dft", "known_error": "On magnetic metals in our tests, it missed measured formation enthalpies by 0.08 eV per atom and volumes by 2% on average. Its competing phases and elements may have used any of our builds. Put on one zero, their energies agreed within 0.13 meV per atom in nine of ten, but about one magnetic run in fifty ended in another state."}, "notes": ["A learned potential took the relaxation's first steps, and DFT finished it. No distortion of lower symmetry was looked for, except any that an order of spins or orbitals brings, so the crystal may be unstable against one.", "The hull is built from a list of measured and predicted phases of these elements, in the same method. Most of those were relaxed by a learned potential and then loosely by DFT, which in a few left the potential's cell as it was.", "In our tests the cohesive energies of 22 transition metals missed by 0.4 eV per atom on average, and a compound carries its elements' errors in proportion.", "The states at the Fermi level are averaged over about 0.1 eV.", "A label such as Zn1 counts that element's sites, in the structure's order.", "The formation energy is relative to antiferromagnetic δ-Mn (lower in r²SCAN than its usual form), fcc Cu and hcp Zn.", "Our list of phases has no other structure of this formula, so none was compared.", "A non-collinear magnetic order, of which none was calculated, may be lower.", "r²SCAN can give a metal moments that are too large, or that the real one lacks, and can choose the wrong order."], "structure": {"cell": {"a": 4.647, "b": 5.975, "c": 6.058, "alpha": 84.24, "beta": 83.1, "gamma": 83.53}, "sites": [["Mn", "2i", 0.2559, 0.9145, 0.5824], ["Cu", "1a", 0, 0, 0], ["Zn", "1h", 0.5, 0.5, 0.5], ["Zn", "2i", 0.0117, 0.3229, 0.6693], ["Zn", "2i", 0.2416, 0.2496, 0.2469], ["Zn", "2i", 0.2521, 0.5892, 0.9155], ["Zn", "2i", 0.4903, 0.8374, 0.1649]], "relaxed_in": "r²SCAN", "before_relaxation": {"source": "a calculated one from the Alexandria database", "space_group": "P-1", "cell": {"a": 4.745, "b": 5.995, "c": 6.097, "alpha": 83.94, "beta": 84.08, "gamma": 84.38}, "sites": [["Mn", "2i", 0.2517, 0.9118, 0.584], ["Cu", "1a", 0, 0, 0], ["Zn", "1h", 0.5, 0.5, 0.5], ["Zn", "2i", 0.0074, 0.3192, 0.6684], ["Zn", "2i", 0.2441, 0.2432, 0.2529], ["Zn", "2i", 0.2492, 0.5914, 0.9158], ["Zn", "2i", 0.4953, 0.8423, 0.1719]]}}, "values": {"formation_energy_eV_per_atom": -0.039, "energy_above_hull_meV_per_atom": 58, "cohesive_energy_eV_per_atom": 2.01, "band_gap_eV": 0.0, "states_at_fermi_level_per_eV_per_atom": 0.36, "unenhanced_sommerfeld_coefficient_mJ_per_K2_per_mol_of_atoms": 0.85, "density_g_per_cm3": 7.65, "volume_Å3_per_atom": 13.77, "magnetic_order": "antiferromagnetic", "kind_of_order_is_decided_in_this_method": true, "net_moment_μB_per_formula_unit": 0.0, "dimensions_of_bonding": 3, "is_polar": false, "nearest_neighbours_Å": {"Zn–Zn": 2.63, "Cu–Zn": 2.64, "Mn–Mn": 2.64}, "neighbours": {"Mn": "2 Mn at 2.64 and 2.74 Å, 9 Zn at 2.65 to 2.71 Å and 1 Cu at 2.73 Å [cuboctahedron]", "Cu": "10 Zn (6 at 2.64, 2 at 2.67 and 2 at 2.70 Å) and 2 Mn at 2.73 Å [cuboctahedron]", "Zn1": "10 Zn at 2.66 to 2.76 Å and 2 Mn at 2.67 Å [cuboctahedron]", "Zn2": "1 Cu at 2.64 Å, 2 Mn at 2.65 and 2.68 Å and 9 Zn at 2.66 to 2.80 Å [cuboctahedron]", "Zn3": "1 Cu at 2.64 Å, 8 Zn at 2.65 to 2.76 Å and 3 Mn (1 at 2.67 and 2 at 2.71 Å) [cuboctahedron]", "Zn4": "10 Zn at 2.63 to 2.75 Å, 1 Mn at 2.66 Å and 1 Cu at 2.67 Å [cuboctahedron]", "Zn5": "8 Zn at 2.63 to 2.75 Å, 2 Cu at 2.64 and 2.70 Å and 2 Mn at 2.69 Å [cuboctahedron]"}, "lowest_mixture_of_other_formulas": [{"formula": "MnZn3", "space_group": "Pm-3m", "share_of_atoms": 0.667, "formation_energy_eV_per_atom": -0.101, "structure_is_from": "the Materials Project"}, {"formula": "Cu17Zn35", "space_group": "P1", "share_of_atoms": 0.206, "formation_energy_eV_per_atom": -0.115, "structure_is_from": "the Materials Project"}, {"formula": "CuZn7", "space_group": "P-6m2", "share_of_atoms": 0.127, "formation_energy_eV_per_atom": -0.048, "structure_is_from": "Alexandria"}], "energy_above_that_mixture_meV_per_atom": 58}, "run_times": {"relaxation_and_ground_state": ["The learned potential PET-OMat, first guess at the structure, which DFT may not use (12 atoms): 8 s on 4 vCPUs (Intel Xeon).", "r²SCAN single point (12 atoms, 60 k-points, spin-polarised): 23 s on 4 vCPUs (Intel Xeon).", "r²SCAN single point, 23 runs (spin-polarised): from 12 s (12 atoms, 300 k-points, light settings) to 69 s (12 atoms, 576 k-points) on 16 vCPUs (AMD EPYC), summing to 13 min.", "r²SCAN relaxation, 6 runs (spin-polarised): from 28 s (12 atoms, 225 k-points, 6 steps) to 2.1 min (12 atoms, 576 k-points, 4 steps) on 16 vCPUs (AMD EPYC), summing to 7.3 min.", "r²SCAN single point with band energies (24 atoms, 288 k-points, bands at 379 k-points, spin-polarised): 2.5 min on 16 vCPUs (AMD EPYC).", "Together these used 6.1 vCPU-hours."]}}